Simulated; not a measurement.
{"material": "amorphous Si₅₁B₃₅La₁₄ oxide", "family": "silicate glasses and oxynitrides", "design": {"base": "Si", "second": "La", "second_percent": 14, "third": "B", "third_percent": 35, "fourth": null, "fourth_percent": 0, "nitrogen": 0}, "nominal_atomic_percent": {"B": 12.7, "La": 5.08, "O": 63.7, "Si": 18.51}, "method": "The learned potential PET-MAD-S 1.6 cooled 6 melts of about 101 atoms (starting temperature 4000 to 4400 K) at 110 to 120 K/ps, with its pressure corrected to DFT's, to 45% of their starting temperature, and then to 300 K in a few ps. r²SCAN+rVV10 then relaxed each glass's atoms and volume at 0 K. Springs kept the hot anions from pairing. So fast a quench leaves more disorder than a real glass has, and the composition may really crystallise or unmix. VASP then calculated the cells in r²SCAN+rVV10 at one k-point, without spin. A cell counts as relaxed if no force is over 0.15 eV/Å. A learned potential proposes how the ions follow a strain or a field, and directions in which it slides are pinned. That can leave one cell's modulus a fifth too high. The moduli are Voigt's averages, an upper bound. Neighbours are counted within 1.32 times the cation's usual distance to its three nearest anions, and their means are over the cations. The mean bond length averages each kind of bond's median. The formation energy is from the elements' crystals and molecules, whose runs had their own cutoff and k-meshes, with no correction. ε∞ and the Born charges are plain r²SCAN's. The spectrum is VASP's r²SCAN+U, with a U of 3 eV on La's 4f shell, in Dudarev's form. It is of independent electrons on a 2×2×2 mesh, with the empty bands raised by HSE06's shift from r²SCAN+U's levels. Tauc's line is fitted where α is 30,000 to 200,000 per cm, and no gap is given where it ends well below the cells' lowest transitions. The index is at 633 nm, from ε∞ in a finite field, with that spectrum's dispersion.", "check_against_measurements": {"summary": "Against measurements on dense films and bulk glasses of oxides and oxynitrides, this method's mean error, and its root-mean-square error in a change, were: density 1% low and 5% (45 cases); Young's modulus 18% low and 21% (29 cases); index 1% high and 3% (34 cases); dielectric constant κ 3% low and 37% (76 cases); Tauc gap 13% low and 23% (31 cases, and 1 with no value). Over amorphous materials of all sorts, they were 1% high and 2% for 50 bond lengths, and 1% high and 13% for 53 coordination numbers. No formation energy or thermal conductivity was compared. Those cases had no U on La, so the Tauc gap and the index with it haven't been compared with measurements.", "properties": {"density": {"bar": "met", "least_change_taken_as_resolved": "12%"}, "Young's modulus": {"bar": "missed, with an error in a change of 21% (23% among films), against a bar of 11% and 64% for predicting no change", "least_change_taken_as_resolved": "26%"}, "refractive index": {"bar": "missed, with an error in a change of 4.1% among films, against a bar of 3.5% and 19% for predicting no change", "least_change_taken_as_resolved": "7%"}, "dielectric constant κ": {"bar": "missed, with an error in a change of 37% (45% among films), against a bar of 15% and 90% for predicting no change", "least_change_taken_as_resolved": "57%"}, "Tauc gap": {"bar": "missed, with an error in a change of 23%, against a bar of 9% and 39% for predicting no change", "least_change_taken_as_resolved": "26%"}, "mean bond length": {"bar": "missed, with an error in a change of 2.7% among films, against a bar of 2% and 22% for predicting no change", "least_change_taken_as_resolved": "4%"}, "mean coordination number": {"bar": "missed, with an error in a change of 13% (15% among films), against a bar of 10% and 69% for predicting no change", "least_change_taken_as_resolved": "17%"}}}, "density_g_per_cm3": {"mean": 2.906, "standard_error": 0.058, "cells": 6}, "youngs_modulus_gpa": {"mean": 54.634, "standard_error": 4.757, "cells": 6}, "refractive_index": {"mean": 1.574, "standard_error": 0.015, "cells": 4}, "static_dielectric_constant": {"mean": 6.25, "standard_error": 0.24, "cells": 4}, "tauc_gap_ev": {"mean": 6.789, "standard_error": 0.046, "cells": 4}, "mean_coordination": {"mean": 4.064, "standard_error": 0.026, "cells": 6}, "mean_bond_length_angstrom": {"mean": 1.762, "standard_error": 0.01, "cells": 6}, "formation_energy_ev_per_atom": {"mean": -2.936, "standard_error": 0.008, "cells": 6}, "reuss_lower_bound_on_youngs_modulus_gpa": 42.829, "neighbours": {"B": {"O": {"number": 3.078, "median_distance_angstrom": 1.378}}, "La": {"O": {"number": 6.742, "median_distance_angstrom": 2.5}}, "O": {"B": {"number": 0.614, "median_distance_angstrom": 1.378}, "La": {"number": 0.541, "median_distance_angstrom": 2.5}, "Si": {"number": 1.161, "median_distance_angstrom": 1.621}}, "Si": {"O": {"number": 4.0, "median_distance_angstrom": 1.621}}}, "spectrum": {"note": "Near and below the gap it includes the defect states that so fast a quench leaves.", "photon_energy_ev": [5.8, 6.3, 6.8, 7.3, 7.8, 8.3, 8.8, 9.3, 9.8], "epsilon_2": [0.0, 0.003, 0.031, 0.124, 0.382, 0.808, 1.227, 1.458, 1.843]}, "notes_on_the_results": {"remarks": ["HSE06's highest filled and lowest empty levels at Γ, which may be a defect's, lie 6.20, 6.16, 5.84, 5.96 eV apart in the cells. It puts the six levels on each side of the gap 1.22 eV further apart, on average, than r²SCAN+U does.", "Tauc's line is fitted to the cells' mean r²SCAN+U spectrum of independent electrons, raised by that much, where α is 30,000 to 200,000 cm⁻¹. α first reaches 10,000 cm⁻¹ at 7.00 eV and 100,000 cm⁻¹ at 7.95 eV.", "The cells' own indices are 1.532, 1.603, 1.572, 1.588, and those cells' mean density is 2.866 g/cm³."]}, "run_times": ["melt and quench on the learned potential PET-MAD-S 1.6 (with VASP's single points, to correct its pressure), 6 runs (99 to 102 atoms): 5,632 to 7,061 s each on 4 vCPUs (AMD EPYC).", "r²SCAN+rVV10 relaxation in VASP, 6 runs (99 to 102 atoms): 254 to 2,240 s each on 16 vCPUs (AMD EPYC, Intel Xeon).", "r²SCAN response to a field in VASP, 4 runs (99 to 102 atoms): 885 to 1,916 s each on 16 vCPUs (AMD EPYC, Intel Xeon).", "r²SCAN+rVV10 force constants in VASP, 4 runs (99 to 102 atoms): 544 to 781 s each on 16 vCPUs (AMD EPYC, Intel Xeon).", "r²SCAN+rVV10 elastic constants in VASP, 6 runs (99 to 102 atoms): 915 to 1,192 s each on 16 vCPUs (AMD EPYC, Intel Xeon).", "HSE06 levels in VASP, 4 runs (99 to 102 atoms): 130 to 228 s each on 16 vCPUs (AMD EPYC, Intel Xeon).", "r²SCAN+U levels in VASP, 4 runs (99 to 102 atoms): 155 to 228 s each on 4 vCPUs (AMD EPYC).", "r²SCAN+U optical spectrum in VASP, 4 runs (99 to 102 atoms): 505 to 586 s each on 16 vCPUs (AMD EPYC, Intel Xeon)."]}